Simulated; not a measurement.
{"formula": "YbMo6Se8", "space_group": "R-3", "property": "band gap", "method": {"name": "HSE06, without phonons or spin–orbit coupling", "program": "dft", "known_error": "In our tests HSE06 left no gap in two magnets that are measured to have one of about 1 eV or more."}, "notes": ["The calculation keeps the crystal's symmetry, so it could miss a gap that needs orbitals or charges to order, or atoms to pair.", "An atomic sphere holds only a third to three quarters of a 4d or 5d ion's spin.", "The remaining notes are on the crystal's structure and ground state.", "r²SCAN binds trivalent Yb too weakly, by about 0.6 eV for each Yb atom beyond its usual error, and divalent YbCl₂ by 0.4, in our tests against measurement. It also puts Yb's filled 4f levels too high, which narrows the gap of a compound of divalent Yb or closes it."], "caution": "Some of these results are doubtful; see the notes after them.", "structure": {"cell": {"a": 9.55, "c": 11.864}, "sites": [["Yb", "3a", 0, 0, 0], ["Mo", "18f", 0.0167, 0.1684, 0.4065], ["Se", "6c", 0, 0, 0.2381], ["Se", "18f", 0.0021, 0.6266, 0.749]], "relaxed_in": "r²SCAN", "starting_structure": "a calculated one from the Materials Project"}, "values": {"band_gap_eV": 0.0, "sizes_of_the_largest_moments_within_atomic_spheres_μB": {"Mo": 0.16}}, "measured": ["Measured: band gap 0 eV (hR15, a metal, no gap)."], "ground_state": {"method": "r²SCAN", "program": "dft", "energy_above_hull_meV_per_atom": 0, "band_gap_eV": 0.0, "band_gap_with_spin_orbit_eV": 0.0, "magnetic_order": "ferromagnetic", "kind_of_order_is_decided_in_this_method": false}, "notes_on_the_results": {"notes": ["It isn't counted as a half-metal in HSE06: the minority spin has a gap of 0.07 eV, but the Fermi level lies at or beyond its upper edge.", "HSE06's result is from a start with a U on the d or f orbitals (but none in the result), which ends 1 meV per atom below the usual start, with no atom moved.", "HSE06's run for the gap ends with other moments than the ground state's: the net moment per formula unit goes from 0.43 to 1.89 μB.", "The remaining notes are on the crystal's structure and ground state.", "The magnetic order is undecided, since the lowest states are too close to rank with confidence. DFT often gives a metal weak moments that the real one lacks, so this one's may not be real.", "The ground state's Fermi level lies about 0.3 eV below a gap of about 1.2 eV, with 2 holes between them for every 15 atoms."]}, "run_times": {"this_property": ["HSE06 single point with band energies, 2 runs (15 atoms, 54 k-points, bands at 9 k-points, spin-polarised): 11 to 12 min each on 16 vCPUs (AMD EPYC).", "PBEsol+U single point (15 atoms, 3×3×3 k-mesh, spin-polarised): 40 s on 4 vCPUs (AMD EPYC).", "HSE06 single point (15 atoms, 54 k-points, spin-polarised): 5.2 min on 16 vCPUs (AMD EPYC).", "Together these used 7.6 vCPU-hours."]}}